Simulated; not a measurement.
{"formula": "Y6FeIn2", "space_group": "P-62m", "property": "magnetic ground state among collinear orders", "method": {"name": "r²SCAN", "program": "dft", "known_error": "On metals of V to Ni other than oxides and halides in our tests, it told rightly whether a magnet has a net moment or is an antiferromagnet in 82 of 96, made strong magnets' net moments 14% too large on average, and gave moments to 13 of 22 that have no magnetic order. Its competing phases and elements may have used any of our builds. Put on one zero, their energies agreed within 0.13 meV per atom in nine of ten, but about one magnetic run in fifty ended in another state."}, "notes": ["The moments are spins alone, and a site's is that within a sphere whose radius is about 0.4 of its atom's shortest bond.", "A label such as Y1 counts that element's sites, in the structure's order.", "The polarisation is averaged over about 0.1 eV.", "Moments that are too large can reverse the polarisation's sign, as they do in iron.", "r²SCAN puts the magnetic metals Cr, Fe and Co too low in energy beside many of their compounds, so one that has been made can seem unstable, most of all where that element is among its competing phases.", "In our tests r²SCAN made most magnetic metals' net moments too large, a few by over half. A weak moment can be several times too large, and even a large one may not be real."], "caution": "Some of these results are doubtful; see the notes after them.", "values": {"magnetic_order": "ferrimagnetic", "kind_of_order_is_decided_in_this_method": true, "net_moment_μB_per_formula_unit": 1.27, "magnetisation_T": 0.059, "site_moments_μB": {"Y1": 0.27, "Y2": 0.25, "Fe": -2.66, "In": -0.05}, "spin_polarisation_at_fermi_level_percent": 33, "list_of_orders": [{"order": "parallel spins on Fe", "energy_meV_per_magnetic_atom": 0}, {"order": "spins opposed in none of the Fe–Fe pairs at 3.96 Å and 1/3 at 8.59 Å", "energy_meV_per_magnetic_atom": 46}, {"order": "spins opposed in none of the Fe–Fe pairs at 3.96 Å and 2/3 at 8.59 Å", "energy_meV_per_magnetic_atom": 105}, {"order": "spins opposed in all of the Fe–Fe pairs at 3.96 Å and none at 8.59 Å", "energy_meV_per_magnetic_atom": 339}]}, "structure": {"cell": {"a": 8.593, "c": 3.956}, "sites": [["Y", "3f", 0.4032, 0, 0], ["Y", "3g", 0.7606, 0, 0.5], ["Fe", "1a", 0, 0, 0], ["In", "2d", "1/3", "2/3", 0.5]], "relaxed_in": "r²SCAN", "starting_structure": "a calculated one from the Alexandria database"}, "ground_state": {"method": "r²SCAN", "program": "dft", "energy_above_hull_meV_per_atom": 36}, "notes_on_the_results": {"notes": ["By their coarse meshes of k-points, the list's energies can be several meV off.", "The largest moments, on Fe, are outweighed by an opposed spin that is spread over the other atoms and between them.", "This is the lowest state found from six collinear starts. The list's distances and energies, per Fe, are from rougher runs with fewer k-points, on the structure relaxed from parallel spins. With the two compared states relaxed and with the full k-points, the best other state of short period whose large spins aren't parallel (spins opposed in none of the pairs at 3.96 Å and 2/3 at 8.59 Å) lies 108 meV per Fe higher. An order that turns over less often, as with two layers up and two down, or unevenly, as with one spin in four, lies closer to parallel spins, at +50 meV per Fe with the full k-points, but isn't counted as the best other state. The list leaves out further states, from +357 up."]}}